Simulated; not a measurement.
{"formula": "Cu2AgAu", "space_group": "Cm", "property": "Bader charges", "method": {"name": "r²SCAN, with Bader's analysis of the density", "program": "our DFT code", "known_error": "In our tests on over 100 crystals, our DFT code's and VASP's mean charges of an element differed by 0.01 e in the median, and by about 0.3 e at most, in perchlorates, where our DFT code's match a calculation with all the electrons."}, "notes": ["A Bader charge is not an oxidation state: in a salt it's usually smaller, and in an alloy it also counts how the atoms share the space.", "Our own script averages the atoms' charges, and gives any maximum of the density on a bond between two like atoms of a non-metal or metalloid to those atoms.", "Electrons between the atoms, as in an electride, count as an atom's unless the density has a maximum there.", "The values leave out spin–orbit coupling."], "values": {"mean_charges_e": {"Cu": 0.2, "Ag": 0.01, "Au": -0.4}, "mean_basin_volumes_Å3": {"Cu": 11.7, "Ag": 15.8, "Au": 18.5}}, "structure": {"cell": {"a": 9.453, "b": 2.812, "c": 4.559, "beta": 107.63}, "sites": [["Cu", "2a", 0, 0, 0], ["Cu", "2a", 0.2821, 0, 0.7096], ["Ag", "2a", 0.5277, 0, 0.5191], ["Au", "2a", 0.7517, 0, 0.1878]], "relaxed_in": "r²SCAN", "starting_structure": "a calculated one from the Alexandria database"}, "ground_state": {"method": "r²SCAN", "program": "our DFT code", "energy_above_hull_meV_per_atom": 67, "magnetic_order": "none"}, "run_times": {"this_property": ["Our DFT code, r²SCAN single point with Bader charges (4 atoms, 3,888 k-points): 30 s on 16 vCPUs (AMD EPYC)."]}}